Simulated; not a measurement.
{"formula": "CuAlGeSe4", "space_group": "I-4", "property": "refractive index and optical absorption", "method": {"name": "r²SCAN by independent particles, moved to HSE06's gap, without excitons, local fields, phonons or spin–orbit coupling", "program": "dft", "known_error": "In our tests on 54 crystals with direct gaps over 1.2 eV, it missed the refractive index measured below the gap by 3% on average, while Abbe numbers were about a quarter too high, and absorption near the edge was often only half the measured."}, "notes": ["The onsets share the error of HSE06's gap. In our tests on 80 compounds of Cu or Ag, HSE06 missed the measured gap by 0.35 eV on average, and was usually too narrow.", "The remaining notes are on the crystal's structure and ground state.", "r²SCAN puts Cu's and Ag's filled d levels too high, so such a compound's gap is typically 0.6 to 1.1 eV too narrow, and can close."], "caution": "Some of these results are doubtful; see the notes after them.", "structure": {"cell": {"a": 5.526, "c": 10.735}, "sites": [["Cu", "2a", 0, 0, 0], ["Al", "2c", 0, 0.5, 0.25], ["Ge", "2b", 0, 0, 0.5], ["Se", "8g", 0.2359, 0.2582, 0.6312]], "relaxed_in": "r²SCAN", "starting_structure": "a calculated one from the Materials Project"}, "values": {"refractive_index_at_long_wavelengths": 2.76, "electronic_permittivity": 7.61, "refractive_index_at_589_nm": 3.31, "refractive_index_at_589_nm_by_polarisation": {"across c": 3.38, "along c": 3.17}, "birefringence_at_long_wavelengths": 0.062, "birefringence_at_589_nm": 0.212, "abbe_number": null, "onset_of_direct_absorption_at_1_per_μm_eV": 2.12, "onset_above_band_gap_eV": 0.07, "onset_of_direct_absorption_at_10_per_μm_eV": 2.47, "direct_absorption_at_589_nm_per_μm": 0.63, "efficiency_of_an_ideal_solar_cell_0.5_μm_thick_by_direct_absorption_percent": 19.2}, "ground_state": {"method": "r²SCAN", "program": "dft", "energy_above_hull_meV_per_atom": 0, "magnetic_order": "none"}, "notes_on_the_results": {"notes": ["Every transition is moved up by 0.70 eV, which makes the least direct gap 2.09 eV, as in HSE06. The band gap in HSE06 is 2.06 eV, and without phonons nothing is absorbed between the two.", "The transition across r²SCAN's least direct gap, at Γ, is allowed: its Kane energy 2|p|²/m is 4.08 eV, as a mean over polarisations (6.1 across c and 0.00 along c). That is summed over the 2 transitions within about 0.03 eV of the lowest. Another strong transition lies only 0.12 eV higher, and isn't counted.", "Some polarisation reaches 1 per μm at 2.11 eV, and at 2.22 eV all of them do, a spread of 0.12 eV. By axis, it is first reached at 2.11 eV across c and 2.22 eV along c.", "Up to 9 eV, the mean ε₂, smoothed, has peaks of 11 at 2.7 eV, 7.5 at 5.2 eV and 10 at 7.1 eV.", "Light of 589 nm lies above the direct gap, so the index there is the real part of a complex one, which we haven't tested and which can change fast with the wavelength. The mean index rises by 1.0045 from 656 to 486 nm, for an Abbe number of 2.3, which doesn't count, since the crystal absorbs at or near those wavelengths.", "Sunlight (AM1.5G) offers 13.4 mA/cm² above the band gap of 2.06 eV, of which a film 500 nm thick on a mirror, with no reflection at its front, absorbs 11.9. With only the radiative loss of a perfect absorber with that gap, a film's efficiency would be 19.2%.", "Spin–orbit coupling, which is left out, narrows the band gap by 0.06 eV, and may move the onsets by as much."]}, "run_times": {"this_property": ["HSE06 single point with band energies (7 atoms, 5×5×5 k-mesh, bands at 6 k-points): 35 s on 16 vCPUs (AMD EPYC).", "r²SCAN single point with independent-particle optics, 2 runs (7 atoms, 5×5×5 k-mesh): 14 s (1 k-point for the optics, 11 empty bands) and 1.8 min (31 empty bands) on 4 vCPUs (AMD EPYC).", "Together these used 17 vCPU-minutes."]}}